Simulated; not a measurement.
{"formula": "K2UGeO6", "space_group": "P4_2/m", "property": "elastic stiffness", "method": {"name": "r²SCAN, from the stresses under strains of about 1% with the atoms relaxed, at 0 K", "program": "dft", "known_error": "In our tests of r²SCAN on semiconductors and insulators without moments, the bulk modulus was typically 6% from the measured one (167 crystals), and the shear modulus 4%, mostly too high (57)."}, "notes": ["The constants are the independent ones, in Voigt's notation, with x along a and y in the plane of a and b.", "The first three moduli are a polycrystal's, as Hill's means of Reuss's and Voigt's bounds, and they give the sound speeds and the Debye temperature. The hydrostatic bulk modulus is a single crystal's, in the limit of zero pressure. The minimum conductivity is Cahill's estimate of what vibrations alone would carry in the same solid fully disordered, at high temperature, and isn't the crystal's.", "An elastically stable crystal can still have unstable vibrations.", "The values leave out spin–orbit coupling.", "The remaining notes are on the crystal's structure and ground state.", "Where empty 5f levels set the gap, that in r²SCAN can be far narrower than a hybrid functional's, and we haven't tested it against measurement.", "With spin–orbit coupling a gap in r²SCAN is usually too narrow, so it needn't be nearer the real one than the gap without."], "structure": {"cell": {"a": 5.772, "c": 9.747}, "sites": [["K", "2c", 0, 0.5, 0], ["K", "2e", 0, 0, 0.25], ["U", "2d", 0, 0.5, 0.5], ["Ge", "2f", 0.5, 0.5, 0.25], ["O", "4j", 0.2056, 0.1197, 0], ["O", "8k", 0.2657, 0.3852, 0.3447]], "relaxed_in": "r²SCAN", "starting_structure": "a calculated one from the Open Quantum Materials Database"}, "values": {"bulk_modulus_GPa": 63.8, "shear_modulus_GPa": 29.7, "young_modulus_GPa": 77.2, "poisson_ratio": 0.3, "elastically_stable": true, "elastic_constants_GPa": {"C11": 116, "C12": 45.5, "C13": 43.1, "C33": 86.3, "C44": 24.2, "C66": 43.5, "C16": 7.7}, "density_g_per_cm3": 4.96, "hydrostatic_bulk_modulus_GPa": 63.1, "bulk_modulus_bounds_GPa": [63.1, 64.6], "shear_modulus_bounds_GPa": [28.7, 30.8], "universal_anisotropy_index": 0.38, "bulk_over_shear_modulus": 2.15, "young_moduli_along_x_y_z_GPa": [85.9, 85.9, 63.3], "linear_compressibilities_along_x_y_z_per_TPa": [4.24, 4.24, 7.36], "longitudinal_sound_speed_km_per_s": 4.57, "transverse_sound_speed_km_per_s": 2.45, "mean_sound_speed_km_per_s": 2.74, "debye_temperature_K": 322, "minimum_lattice_thermal_conductivity_W_per_m_K": 0.82}, "ground_state": {"method": "r²SCAN", "program": "dft", "energy_above_hull_meV_per_atom": 0, "magnetic_order": "none"}, "run_times": {"this_property": ["r²SCAN relaxation in a fixed cell for the elastic constants, 5 runs (20 atoms, 75 k-points): from 20 s (3 steps) to 1.9 min (7 steps) on 16 vCPUs (AMD EPYC), summing to 5.5 min."]}}